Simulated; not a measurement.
{"formula": "PtAu2F8", "space_group": "P-1", "property": "spin–orbit splittings at the band edges", "method": {"name": "r²SCAN with spin–orbit coupling", "program": "dft", "known_error": "In our tests on 11 semiconductors with no atom heavier than tellurium, r²SCAN's split-off energies were typically 5% under the measured ones (in Carrier and Wei, arXiv:cond-mat/0403409), while its gaps are usually too narrow, and its spin splittings have had only one test against measurement (Sakano et al., arXiv:1205.3005)."}, "notes": ["The bands, and so the gap, were made self-consistent with spin–orbit coupling, with no atom moved.", "The crystal has an inversion, which with time reversal keeps every level twofold, so no band's spins are split.", "Coordinates of k are in the reciprocal axes of the conventional cell."], "caution": "The crystal's structure or ground state is in some doubt; see the notes after the results.", "structure": {"cell": {"a": 5.386, "b": 5.648, "c": 6.161, "alpha": 82.35, "beta": 76.6, "gamma": 56.22}, "sites": [["Pt", "1a", 0, 0, 0], ["Au", "2i", 0.2531, 0.5163, 0.5904], ["F", "2i", 0.1634, 0.93, 0.2663], ["F", "2i", 0.2153, 0.4015, 0.32], ["F", "2i", 0.2862, 0.614, 0.8807], ["F", "2i", 0.2661, 0.1193, 0.8391]], "relaxed_in": "r²SCAN+rVV10", "starting_structure": "a calculated one from the Alexandria database"}, "values": {"r²SCAN_gap_without_the_coupling_eV": 0.22, "r²SCAN_gap_with_the_coupling_eV": 0.25, "valence_top_at": "near k = (0.42, 0.25, 0.33)", "conduction_bottom_at": "near k = (0, 0.02, −0.17)", "valence_spin_splitting_meV": 0, "valence_spin_splitting_coefficient_α_eV_Å": 0, "conduction_spin_splitting_meV": 0, "conduction_spin_splitting_coefficient_α_eV_Å": 0}, "ground_state": {"method": "r²SCAN+rVV10", "program": "dft", "energy_above_hull_meV_per_atom": 46, "magnetic_order": "none"}, "notes_on_the_results": {"notes": ["Without the coupling, neither edge is a threefold level that lies clear of the other bands, so no split-off energy is given.", "The remaining notes are on the crystal's structure and ground state.", "In r²SCAN+rVV10, a gap as narrow as this crystal's is often half the real one, or less."]}, "run_times": {"this_property": ["r²SCAN single point (11 atoms, 64 k-points): 9 s on 4 vCPUs (AMD EPYC).", "r²SCAN single point (11 atoms, 252 k-points): 10 s on 16 vCPUs (AMD EPYC).", "r²SCAN single point with band energies (11 atoms, 168 k-points, bands at 405 k-points): 16 s on 16 vCPUs (AMD EPYC).", "r²SCAN single point with band energies (11 atoms, 168 k-points, bands at 15 k-points): 14 s on 4 vCPUs (AMD EPYC).", "r²SCAN+SOC single point with band energies (11 atoms, 100 k-points, with a search for the band edges over many further k-points): 12 s on 16 vCPUs (AMD EPYC).", "Together these used 12 vCPU-minutes."]}}